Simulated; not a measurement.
{"formula": "KBi(C2O4)2·5H2O", "space_group": "Fdd2", "property": "relaxed structure and formation energy", "method": {"name": "r²SCAN+rVV10", "program": "our DFT code", "known_error": "On molecular and organic crystals with hydrogen in our tests, none with a Hubbard U, it put 14 formation energies 0.1 eV per atom below their measured enthalpies, and made volumes 5% too small, on average. Its competing phases and elements may have used one too. Put on one zero, their energies agreed within 0.13 meV per atom in nine of ten, but about one magnetic run in fifty ended in another state."}, "notes": ["The values with spin–orbit coupling rest on a further run, with no atom moved. All the others leave it out. In our tests on six compounds, our DFT code and VASP differed by 0.01 eV per atom on average in the coupling's effect on the formation energy.", "The hull is built from a list of measured and predicted phases of these elements, in the same method. Most of those were relaxed by a learned potential and then loosely by DFT, which in a few left the potential's cell as it was.", "Without spin–orbit coupling, which lowers free atoms of Tl, Pb, Bi and Po, the cohesive energy is too high.", "The formation energy leaves out zero-point energy, which matters with so much hydrogen.", "A label such as H1 counts that element's sites, in the structure's order.", "Our list of phases has no other structure of this formula, so none was compared.", "Without spin–orbit coupling, a wide gap in r²SCAN+rVV10 of an oxide of Bi is typically within about 10% of the measured edge of absorption."], "values": {"formation_energy_eV_per_atom": -1.236, "energy_above_hull_meV_per_atom": 33, "cohesive_energy_eV_per_atom": 4.5, "band_gap_eV": 3.17, "gap_is_direct": true, "least_direct_gap_eV": 3.17, "density_g_per_cm3": 2.87, "volume_Å3_per_atom": 10.26, "magnetic_order": "none", "formation_energy_with_spin_orbit_eV_per_atom": -1.217, "band_gap_with_spin_orbit_eV": 3.08, "least_direct_gap_with_spin_orbit_eV": 3.08, "dimensions_of_bonding": 3, "is_polar": true, "nearest_neighbours_Å": {"H–O": 0.97, "C–O": 1.25, "Bi–O": 2.39, "K–O": 2.77}, "neighbours": {"K": "9 O (7 at 2.77 to 2.82 and 2 at 3.48 Å) [4 more O at 3.83 to 3.94 Å]", "Bi": "8 O at 2.39 to 2.48 Å", "H1": "1 O at 0.97 Å, facing 1 O at 2.11 Å (O–H···O 154°)", "H2, H3, H4 and H5": "1 O at 0.97 to 0.98 Å, facing 1 O at 1.80 to 1.96 Å (O–H···O 163 to 177°)", "C1 and C2": "2 O at 1.25 to 1.26 Å (125° apart) and 1 C at 1.56 Å", "O1": "2 H at 0.98 Å (108° apart) and 1 K at 2.79 Å", "O2 and O3": "1 C at 1.25 Å, 1 Bi at 2.43 to 2.44 Å (C–O–Bi 117 to 119°) and 1 K at 2.77 to 2.78 Å", "O4": "2 H at 0.97 and 0.98 Å (103° apart)", "O5 and O6": "1 C at 1.25 to 1.26 Å and 1 Bi at 2.39 to 2.48 Å (C–O–Bi 117 to 119°)", "O7": "2 H at 0.97 Å (106° apart) and 2 K at 2.82 and 3.48 Å (K–O–K 165°)"}, "shortest_distances_of_other_pairs_Å": {"K–C": 3.66}, "lowest_mixture_of_other_formulas": [{"formula": "H2O", "space_group": "R-3", "share_of_atoms": 0.414, "formation_energy_eV_per_atom": -1.067, "structure_is_from": "the Materials Project"}, {"formula": "Bi(CO3)(OH)", "space_group": "P2_12_12_1", "share_of_atoms": 0.241, "formation_energy_eV_per_atom": -1.407, "structure_is_by_analogy": true}, {"formula": "KHCO3", "space_group": "P-1", "share_of_atoms": 0.207, "formation_energy_eV_per_atom": -1.664, "structure_is_from": "the Materials Project"}, {"formula": "CO2", "space_group": "Pa-3", "share_of_atoms": 0.103, "formation_energy_eV_per_atom": -1.384, "structure_is_from": "the Materials Project"}, {"formula": "C", "share_of_atoms": 0.035}], "energy_above_that_mixture_meV_per_atom": 33}, "structure": {"cell": {"a": 8.681, "b": 16.97, "c": 16.152}, "sites": [["K", "8a", 0, 0, 0.0026], ["Bi", "8a", 0, 0, 0.4935], ["H", "16b", 0.0686, 0.1156, 0.1438], ["H", "16b", 0.0129, 0.3773, 0.3631], ["H", "16b", 0.0648, 0.2208, 0.0457], ["H", "16b", 0.0888, 0.2264, 0.9523], ["H", "16b", 0.091, 0.4964, 0.711], ["C", "16b", 0.0399, 0.1294, 0.641], ["C", "16b", 0.0454, 0.3688, 0.8547], ["O", "8a", 0, 0, 0.1753], ["O", "16b", 0.0203, 0.1807, 0.6954], ["O", "16b", 0.0266, 0.3169, 0.8004], ["O", "16b", 0.0385, 0.2538, 0.9976], ["O", "16b", 0.0593, 0.0877, 0.3822], ["O", "16b", 0.0646, 0.4153, 0.1136], ["O", "16b", 0.1097, 0.4047, 0.3727]], "relaxed_in": "r²SCAN+rVV10", "before_relaxation": {"source": "a calculated one from the Materials Project", "space_group": "Fdd2", "cell": {"a": 8.727, "b": 17.668, "c": 16.186}, "sites": [["K", "8a", 0, 0, 0], ["Bi", "8a", 0, 0, 0.4993], ["H", "16b", 0.0321, 0.1413, 0.1325], ["H", "16b", 0.0448, 0.3792, 0.3545], ["H", "16b", 0.0752, 0.2348, 0.0459], ["H", "16b", 0.0843, 0.226, 0.952], ["H", "16b", 0.0909, 0.496, 0.7082], ["C", "16b", 0.0424, 0.1282, 0.6455], ["C", "16b", 0.0448, 0.3683, 0.8584], ["O", "8a", 0, 0, 0.172], ["O", "16b", 0.0238, 0.1784, 0.7006], ["O", "16b", 0.0255, 0.318, 0.8037], ["O", "16b", 0.0438, 0.2608, 0.994], ["O", "16b", 0.06, 0.0888, 0.386], ["O", "16b", 0.0635, 0.4149, 0.1187], ["O", "16b", 0.121, 0.4173, 0.3693]]}}, "notes_on_the_results": {"notes": ["DFT reaches this structure both by itself and after a learned potential has taken the relaxation's first steps. No distortion of lower symmetry was looked for, except any that an order of spins or orbitals brings, so the crystal may be unstable against one.", "The formation energy is relative to bcc K, rhombohedral Bi, H₂ molecules, graphite and O₂ molecules.", "No moments survive from a start with parallel spins.", "The band gap is direct, at Γ."]}, "run_times": {"relaxation_and_ground_state": ["The learned potential PET-MAD, first guess at the structure, which DFT may not use (58 atoms): 32 s on 4 vCPUs (AMD EPYC).", "Our DFT code, r²SCAN+rVV10 single point, 3 runs (58 atoms, 3×3×3 k-mesh): from 13 s to 27 s (spin-polarised) on 16 vCPUs (AMD EPYC), summing to 66 s.", "Our DFT code, r²SCAN+rVV10 relaxation, 4 runs (58 atoms): from 26 s (3×3×3 k-mesh, 7 steps) to 43 s (3×3×3 k-mesh, 9 steps) on 16 vCPUs (AMD EPYC), summing to 2.1 min.", "Our DFT code, r²SCAN+rVV10 single point with band energies, 2 runs (58 atoms, 3×3×3 k-mesh): 20 s (bands at 4 k-points) and 27 s (bands at 32 k-points) on 16 vCPUs (AMD EPYC).", "Our DFT code, r²SCAN+rVV10+SOC single point with band energies (58 atoms, 3×3×3 k-mesh, bands at 9 k-points): 46 s on 16 vCPUs (AMD EPYC).", "Together these used 78 vCPU-minutes."]}}